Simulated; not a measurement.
{"series": "Loss of X from Si(SiH3)X3 as a radical, in the gas", "what_changes": "the ligand X", "about": "These values are gathered from the members' own records, and the series may have further members that aren't given here. A pair of members is compared in the methods that have both. The methods disagree on it if two put it in opposite orders, each by more than any stated margin, and it's otherwise too close to tell if one is within that margin. Signs are counted likewise. A percentage is null where the mean size is within the margin. Agreement between methods doesn't show that they're right.", "quantities": [{"quantity": "the reaction's enthalpy at 298 K, in kJ/mol", "methods_and_checks": ["Single points, in Gaussian bases, on PBE0-D3(BJ) structures, with shared vibrational and spin–orbit terms. CCSD(T) is in a triple-zeta basis, with MP2's correction to quadruple zeta. A member may never have been made. The check that follows covers only the members that are marked as within it. On 36 measured main-group bond enthalpies (nearly all to H, halogens or alkyls, and none of them to Ga or In), ωB97M-V is off by a mean of 10 kJ/mol (3.1%), and passes the marks that were set beforehand."], "members": [{"member": "SiH3(SiH3) (X = H)", "note": "It's within the check.", "ωB97M-V": 374.2, "PBE0-D3(BJ)": 353.7, "r²SCAN-D4": 354.0, "ωB97M(2)": 374.3, "CCSD(T)": 371.6}, {"member": "SiMe3(SiH3) (X = Me)", "note": "It's within the check.", "ωB97M-V": 376.8, "PBE0-D3(BJ)": 356.5, "r²SCAN-D4": 339.6, "ωB97M(2)": 376.3, "CCSD(T)": 367.1}, {"member": "Si(SiH3)F3 (X = F)", "note": "It's within the check.", "ωB97M-V": 662.4, "PBE0-D3(BJ)": 637.1, "r²SCAN-D4": 648.4, "ωB97M(2)": 661.5, "CCSD(T)": 668.6}, {"member": "Si(SiH3)Cl3 (X = Cl)", "note": "It's within the check.", "ωB97M-V": 453.7, "PBE0-D3(BJ)": 438.0, "r²SCAN-D4": 437.3, "ωB97M(2)": 451.0, "CCSD(T)": 444.4}, {"member": "Si(SiH3)(NMe2)3 (X = NMe2, dimethylamido)", "ωB97M-V": 392.4, "PBE0-D3(BJ)": 365.3, "r²SCAN-D4": 349.0, "ωB97M(2)": 394.2, "CCSD(T)": 390.8}, {"member": "Si(SiH3)(OMe)3 (X = OMe, methoxo)", "ωB97M-V": 490.1, "PBE0-D3(BJ)": 460.3, "r²SCAN-D4": 456.4, "ωB97M(2)": 494.2, "CCSD(T)": 498.8}], "agreement": {"margin": 4.0, "all methods": {"on_each_member's_sign": {"agree": 6, "disagree": 0}, "on_each_pair's_order": {"agree": 13, "disagree": 1, "too_close_to_tell": 1}}, "PBE0-D3(BJ) against ωB97M-V": {"on_each_member's_sign": {"agree": 6, "disagree": 0}, "on_each_pair's_order": {"agree": 14, "disagree": 0, "too_close_to_tell": 1}, "mean_difference": -23.1, "mean_absolute_difference_as_percent_of_the_mean_size": 5.0, "mean_absolute_difference_in_changes_between_members_as_percent_of_their_mean_size": 5.2}, "r²SCAN-D4 against ωB97M-V": {"on_each_member's_sign": {"agree": 6, "disagree": 0}, "on_each_pair's_order": {"agree": 13, "disagree": 1, "too_close_to_tell": 1}, "mean_difference": -27.5, "mean_absolute_difference_as_percent_of_the_mean_size": 6.0, "mean_absolute_difference_in_changes_between_members_as_percent_of_their_mean_size": 12.1}, "ωB97M(2) against ωB97M-V": {"on_each_member's_sign": {"agree": 6, "disagree": 0}, "on_each_pair's_order": {"agree": 14, "disagree": 0, "too_close_to_tell": 1}, "mean_difference": 0.317, "mean_absolute_difference_as_percent_of_the_mean_size": 0.4, "mean_absolute_difference_in_changes_between_members_as_percent_of_their_mean_size": 2.3}, "CCSD(T) against ωB97M-V": {"on_each_member's_sign": {"agree": 6, "disagree": 0}, "on_each_pair's_order": {"agree": 14, "disagree": 0, "too_close_to_tell": 1}, "mean_difference": -1.38, "mean_absolute_difference_as_percent_of_the_mean_size": 1.4, "mean_absolute_difference_in_changes_between_members_as_percent_of_their_mean_size": 7.6}}}, {"quantity": "the length of the bond that breaks, in Å", "methods_and_checks": ["Relaxed in PBE0-D3(BJ), in the DFT code. On 33 measured gas-phase bond lengths, PBE0-D3(BJ) is off by a mean of 0.009 Å (0.5%), and passes the marks that were set beforehand."], "members": [{"member": "SiH3(SiH3) (X = H)", "PBE0-D3(BJ)": 1.487}, {"member": "SiMe3(SiH3) (X = Me)", "PBE0-D3(BJ)": 1.878}, {"member": "Si(SiH3)F3 (X = F)", "PBE0-D3(BJ)": 1.582}, {"member": "Si(SiH3)Cl3 (X = Cl)", "PBE0-D3(BJ)": 2.044}, {"member": "Si(SiH3)(NMe2)3 (X = NMe2, dimethylamido)", "PBE0-D3(BJ)": 1.725}, {"member": "Si(SiH3)(OMe)3 (X = OMe, methoxo)", "PBE0-D3(BJ)": 1.641}]}]}